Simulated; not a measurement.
{"formula": "Mn2WAl", "space_group": "Fm-3m", "property": "orbital make-up of the electronic states", "method": {"name": "r²SCAN, with Löwdin's projections of the states", "program": "our DFT code", "known_error": "In our tests on 61 crystals, our DFT code and VASP agreed within 0.05 eV on a centre and 1 point on a share nine times in ten, but another choice of orbitals often changes a share by 10 to 60% of itself, and typically moves a centre by 0.1 eV, or by 0.3 for an early metal's d and 0.7 for a metal's p."}, "notes": ["Our DFT code projects the states on free atoms' orbitals, made orthogonal by Löwdin's method, and our own script averages over energy, so counts and shares are approximate.", "A shell's centre is the mean energy of the middle 80% of its filled states, over all its element's atoms, and its marks are the means around their 10% and 90% points. Its count includes its share of the bonds, so a formally empty shell has one too.", "Energies are from the Fermi level, and states are counted down to −12 eV, or −17 for W 5d and Al 3p. A shell may have gaps between its marks, so its centre is a mean and needn't be a level. Weight in a distant band can pull a mark far out, and the centre too.", "Densities of states are of both spins, and are converged to about 5%, except beside narrow peaks and in dips. Those at the Fermi level are averaged over about 0.1 eV, so beside a steep edge they take in its tail.", "The rest of the states lies in shells that aren't named, such as most elements' outer s, or in no orbital, as between the atoms. Most metals' empty p shells aren't projected on, so their neighbours' counts and shares take in part of that weight.", "These states are calculated without spin–orbit coupling, which would split W 5d.", "The remaining notes are on the crystal's structure and ground state.", "The magnetic orders were compared without spin–orbit coupling, which is strong on W, and can change which is lowest.", "r²SCAN can give a metal moments that are too large, or that the real one lacks, and can choose the wrong order.", "r²SCAN's large moments on Mn made several metals' volumes over 5% too large in our tests."], "structure": {"cell": {"a": 6.11}, "sites": [["Mn", "8c", 0.25, 0.25, 0.25], ["W", "4a", 0, 0, 0], ["Al", "4b", 0.5, 0.5, 0.5]], "relaxed_in": "r²SCAN", "starting_structure": "a calculated one from the Open Quantum Materials Database"}, "values": {"filled_shells": {"Mn 3d": {"electrons_per_atom": 5.7, "centre_eV": -2.84, "lower_mark_eV": -4.5, "upper_mark_eV": -0.9}, "W 5d": {"electrons_per_atom": 5.1, "centre_eV": -2.87, "lower_mark_eV": -5.1, "upper_mark_eV": -0.9}, "Al 3p": {"electrons_per_atom": 2.7, "centre_eV": -3.54, "lower_mark_eV": -6.3, "upper_mark_eV": -0.9}}, "states_at_the_fermi_level_per_eV_per_atom": 0.38, "mean_states_per_eV_per_atom_in_ranges_from_the_fermi_level": {"−1.5 to 0 eV": 0.63, "−0.3 to 0 eV": 0.51, "0 to 0.3 eV": 0.29, "0 to 1.5 eV": 0.81}, "shares_at_the_fermi_level_percent": {"Mn 3d": 47, "W 5d": 28, "Al 3p": 10, "the rest": 16}, "states_at_the_fermi_level_per_eV_per_atom_of_its_element": {"Mn 3d": 0.35, "W 5d": 0.42, "Al 3p": 0.15}}, "ground_state": {"method": "r²SCAN", "program": "our DFT code", "energy_above_hull_meV_per_atom": 93, "magnetic_order": "ferrimagnetic"}, "notes_on_the_results": {"notes": ["Within 1.5 eV of the Fermi level the density of states, per eV and atom and averaged over about 0.1 eV, is highest (1.24) at +1.25 eV. Within 1.5 eV of the Fermi level it is lowest (0.26) at +0.20 eV."]}, "run_times": {"this_property": ["Our DFT code, r²SCAN single point with density of states (4 atoms, 10×10×10 k-mesh, 19×19×19 k-mesh for the density of states, spin-polarised): 24 s on 4 vCPUs (AMD EPYC)."]}}